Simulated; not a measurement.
{"formula": "TiTaMnRu", "space_group": "P4mm", "property": "optical response and colour of a metal", "method": {"name": "r²SCAN", "program": "dft", "known_error": "In our tests on 21 metals, its reflectance near 633 nm missed the measured one by 4 percentage points in the median, but by 19 to 28 in copper, TiN and AuAl₂, and in an earlier test by 38 in VN."}, "notes": ["The spectrum is that of independent particles, without local fields or spin–orbit coupling. The free electrons' damping isn't calculated, but taken as 0.1 eV. The transitions between bands are smeared by 0.1 eV, and their lifetimes, which would smooth peaks and dips, are left out.", "A reflectance is a flat surface's at normal incidence, and the colour is that of its mirror reflection in daylight. They and ε are means over polarisations. The film is free-standing and has that mean ε, and the sunlight is AM1.5G. The sphere is far smaller than the wavelength, and a value for a range is a mean over photon energy.", "The lowest plasmon is taken as the first energy at which ε₁ rises through zero with an ε₂ under 2, or under 5 if that zero is sharp. The strongest peak of energy loss can lie far higher. Over 8 eV ε₁ often grazes zero, so the plasmon can be many eV wide, and another zero could have counted. Its energy hasn't been tested against measurement."], "structure": {"cell": {"a": 3.06, "c": 6.122}, "sites": [["Ti", "1a", 0, 0, 0], ["Ta", "1a", 0, 0, 0.481], ["Mn", "1b", 0.5, 0.5, 0.2408], ["Ru", "1b", 0.5, 0.5, 0.7456]], "relaxed_in": "r²SCAN", "starting_structure": "a calculated one from the Alexandria database"}, "values": {"unscreened_plasma_energy_of_free_electrons_eV": 3.83, "least_unscreened_plasma_energy_over_polarisations_eV": 3.41, "polarisation_of_plasmon_and_onset": "across c", "lowest_plasmon_eV": 15.69, "interband_onset_eV": null, "reflectance_percent": {"450 nm": 61, "550 nm": 59, "633 nm": 57, "650 nm": 57}, "permittivity_at_633_nm": {"ε1": 22, "ε2": 33}, "interband_ε2": {"0.5 eV": 44, "0.75 eV": 13, "1 eV": 13, "1.25 eV": 19, "1.5 eV": 25, "2 eV": 33, "3 eV": 28, "5 eV": 17}, "colour_CIELAB": {"L*": 81, "a*": -2, "b*": -1, "C*": 2}, "sunlight_absorbed_by_an_opaque_piece_percent": 44, "daylight_through_a_10_nm_film_percent": 10, "width_of_hyperbolic_range_eV": 0.0, "absorption_of_a_small_sphere_in_water_um2_per_um3": {"400 to 700 nm": 6.8, "700 to 1350 nm": 2.6}, "mean_interband_ε2_from_800_to_2500_nm": 19}, "ground_state": {"method": "r²SCAN", "program": "dft", "energy_above_hull_meV_per_atom": 41, "magnetic_order": "none"}, "notes_on_the_results": {"notes": ["The free electrons' plasma energy is 3.83 eV (4.0 across c and 3.4 along c). The plasmon is given for light polarised across c, where the crystal conducts best. That polarisation's ε₁ first rises through zero at 0.79 eV, but with an ε₂ of 15 that is too damped to count as a plasmon. The lowest zero that is sharp, or has little loss, is the plasmon at 15.69 eV.", "Up to 8 eV, the mean ε₂ of the transitions between bands has a local peak of 39 at 2.4 eV. For light polarised across c, the ε₂ of the transitions between bands is already over 1 at 0.3 eV, the lowest energy that is looked at, so no onset is given. A clear window, in which it stays under 1 just above the plasmon, is looked for only where the plasmon lies under 5 eV.", "Between 0.5 and 5 eV, a small sphere of it in water absorbs with its most prominent peak at 0.80 eV, where its cross-section for each volume is 5.5 μm² per μm³ and ε is −2.1 + 14i for the polarisation that absorbs most. By 5 eV that cross-section has risen further, to 30. The sphere's plasmon needs ε₁ near −3.5 and a small ε₂.", "From 2.84 eV to 3.35 eV, ε₁ is negative for one polarisation and positive for another, and that is the widest of several such stretches. But to count as hyperbolic it has to be larger in size than ε₂ in both, and no such range is 0.05 eV wide. Within that stretch it comes nearest at 3.20 eV, where ε is 1.2 + 26i across c and −4.1 + 26i along c."]}, "run_times": {"this_property": ["r²SCAN single point with independent-particle optics (4 atoms, 980 k-points, 245-point k-mesh for the optics, 68 bands, k·p interpolation between the k-points): 34 s on 4 vCPUs (AMD EPYC)."]}}